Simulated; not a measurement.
{"formula": "La2PdZn3Ge4", "space_group": "P-4m2", "property": "optical response and colour of a metal", "method": {"name": "r²SCAN", "program": "dft", "known_error": "In our tests on 21 metals, its reflectance near 633 nm missed the measured one by 4 percentage points in the median, but by 19 to 28 in copper, TiN and AuAl₂, and in an earlier test by 38 in VN."}, "notes": ["The spectrum is that of independent particles, without local fields or spin–orbit coupling. The free electrons' damping isn't calculated, but taken as 0.1 eV. The transitions between bands are smeared by 0.1 eV, and their lifetimes, which would smooth peaks and dips, are left out.", "A reflectance is a flat surface's at normal incidence, and the colour is that of its mirror reflection in daylight. They and ε are means over polarisations. The film is free-standing and has that mean ε, and the sunlight is AM1.5G. The sphere is far smaller than the wavelength, and a value for a range is a mean over photon energy.", "r²SCAN misplaces the f levels of La, so the transitions from or to them are unreliable.", "The lowest plasmon is taken as the first energy at which ε₁ rises through zero with an ε₂ under 2, or under 5 if that zero is sharp. The strongest peak of energy loss can lie far higher. Over 8 eV ε₁ often grazes zero, so the plasmon can be many eV wide, and another zero could have counted. Its energy hasn't been tested against measurement."], "values": {"unscreened_plasma_energy_of_free_electrons_eV": 4.09, "least_unscreened_plasma_energy_over_polarisations_eV": 2.1, "polarisation_of_plasmon_and_onset": "across c", "lowest_plasmon_eV": 14.19, "interband_onset_eV": null, "reflectance_percent": {"450 nm": 57, "550 nm": 59, "633 nm": 59, "650 nm": 60}, "permittivity_at_633_nm": {"ε1": -2.7, "ε2": 25}, "interband_ε2": {"0.5 eV": 50, "0.75 eV": 36, "1 eV": 32, "1.25 eV": 35, "1.5 eV": 31, "2 eV": 24, "3 eV": 13, "5 eV": 9.0}, "plasmonic_quality_−ε1/ε2_at_633_nm": 0.11, "colour_CIELAB": {"L*": 81, "a*": -1, "b*": 1, "C*": 2}, "sunlight_absorbed_by_an_opaque_piece_percent": 39, "daylight_through_a_10_nm_film_percent": 19, "width_of_hyperbolic_range_eV": 0.0, "absorption_of_a_small_sphere_in_water_um2_per_um3": {"400 to 700 nm": 14, "700 to 1350 nm": 4.1}, "mean_interband_ε2_from_800_to_2500_nm": 35}, "structure": {"cell": {"a": 4.345, "c": 10.381}, "sites": [["La", "2g", 0, 0.5, 0.2456], ["Pd", "1a", 0, 0, 0], ["Zn", "1b", 0.5, 0.5, 0], ["Zn", "2g", 0, 0.5, 0.6322], ["Ge", "1c", 0.5, 0.5, 0.5], ["Ge", "1d", 0, 0, 0.5], ["Ge", "2g", 0, 0.5, 0.8678]], "relaxed_in": "r²SCAN", "starting_structure": "a calculated one from the Alexandria database"}, "ground_state": {"method": "r²SCAN", "program": "dft", "energy_above_hull_meV_per_atom": 31, "magnetic_order": "none"}, "notes_on_the_results": {"notes": ["The free electrons' plasma energy is 4.09 eV (4.8 across c and 2.1 along c). The plasmon is given for light polarised across c, where the crystal conducts best. With the transitions between bands, the lowest plasmon lies at 14.19 eV, where that polarisation's ε₁ rises through zero and ε₂, with the free electrons' part, is 0.52.", "For light polarised across c, the ε₂ of the transitions between bands is already over 1 at 0.3 eV, the lowest energy that is looked at, so no onset is given. A clear window, in which it stays under 1 just above the plasmon, is looked for only where the plasmon lies under 5 eV.", "The absorption of a small sphere of it in water has no strong, clear peak between 0.5 and 5 eV, but rises to 59 μm² per μm³ by 5 eV. The sphere's plasmon needs ε₁ near −3.5 and a small ε₂.", "From 0.48 eV to 1.85 eV, ε₁ is negative for one polarisation and positive for another, and that is the widest of several such stretches. But to count as hyperbolic it has to be larger in size than ε₂ in both, and no such range is 0.05 eV wide. Within that stretch it comes nearest at 0.67 eV, where ε is −30 + 53i across c and 14 + 23i along c."]}, "run_times": {"this_property": ["r²SCAN single point with independent-particle optics (10 atoms, 294 k-points, 147-point k-mesh for the optics, 153 bands, k·p interpolation between the k-points): 1.7 min on 4 vCPUs (AMD EPYC)."]}}